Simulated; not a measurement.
{"formula": "CdSiAs2", "space_group": "I-42d", "property": "the band gap in LAK, TASK, mTASK or HLE17, semilocal stand-ins for a hybrid", "method": {"name": "a meta-GGA made for gaps, starting from the crystal as relaxed in r²SCAN", "program": "VASP 6.6.1", "settings": {"functional": "mTASK"}, "run_in": "mTASK", "in_general": "Each meta-GGA is self-consistent on the ground state's structure and magnetic order, without spin–orbit coupling. Against measured gaps, our mean signed errors for s–p semiconductors and for insulators over 4.5 eV were: TASK +0.1 and −0.5 eV, mTASK +0.4 and +0.5, LAK −0.2 and −2.4, HLE17 −0.3 and −1.7, and r²SCAN −0.6 and −2.5. All were low for oxides with empty d shells, and TASK averaged −0.7 in oxides and fluorides. VASP gives the levels, and our own scripts find the band edges. Any check in GPAW calls Libxc through a wrapper of our own for LAK and HLE17, and makes some of its PAW files afresh."}, "values": {"band_gap_in_mTASK_in_eV": 1.93, "excess_of_the_least_direct_gap_over_the_band_gap_in_mTASK_in_eV": 0}, "structure": {"cell": {"a": 5.918, "c": 10.937}, "sites": [["Cd", "4a", 0, 0, 0], ["Si", "4b", 0, 0, 0.5], ["As", "8d", 0.2905, 0.25, 0.125]], "relaxed_in": "r²SCAN", "starting_structure": "a calculated one from the Materials Project"}, "notes_on_the_results": {"notes": ["Band gap in mTASK, by VASP, on the structure that r²SCAN gave: 1.93 eV, direct, at Γ.", "Band gap in r²SCAN itself, by our DFT code in the ground state: 1.09 eV, direct, at Γ."]}, "run_times": {"this_calculation": ["VASP, mTASK ground state and band-edge search (8 atoms, 75 k-points): 2.6 min on 16 vCPUs (AMD EPYC)."]}}